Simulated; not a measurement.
{"formula": "BaPt2Ga3", "space_group": "Cmcm", "property": "Bader charges", "method": {"name": "r²SCAN, with Bader's analysis of the density", "program": "our DFT code", "known_error": "In our tests on over 100 crystals, our DFT code's and VASP's mean charges of an element differed by 0.01 e in the median, and by about 0.3 e at most, in perchlorates, where our DFT code's match a calculation with all the electrons."}, "notes": ["A Bader charge is not an oxidation state: in a salt it's usually smaller, and in an alloy it also counts how the atoms share the space.", "Our own script averages the atoms' charges, and gives any maximum of the density on a bond between two like atoms of a non-metal or metalloid to those atoms.", "Electrons between the atoms, as in an electride, count as an atom's unless the density has a maximum there.", "The values leave out spin–orbit coupling."], "values": {"mean_charges_e": {"Ba": 1.21, "Pt": -1.07, "Ga": 0.31}, "mean_basin_volumes_Å3": {"Ba": 25.9, "Pt": 22.8, "Ga": 16.1}}, "structure": {"cell": {"a": 10.695, "b": 8.083, "c": 5.546}, "sites": [["Ba", "4c", 0, 0.1561, 0.25], ["Pt", "8e", 0.3006, 0, 0], ["Ga", "4c", 0, 0.5801, 0.25], ["Ga", "8g", 0.1905, 0.7805, 0.25]], "relaxed_in": "r²SCAN", "starting_structure": "a calculated one from the Alexandria database"}, "ground_state": {"method": "r²SCAN", "program": "our DFT code", "energy_above_hull_meV_per_atom": 34, "magnetic_order": "none"}, "run_times": {"this_property": ["Our DFT code, r²SCAN single point with Bader charges (12 atoms, 360 k-points): 53 s on 4 vCPUs (AMD EPYC)."]}}